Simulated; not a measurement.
{"formula": "MgCd4Te5", "space_group": "R3m", "property": "band gap under pressure", "method": {"name": "r²SCAN+rVV10, from cells of slightly less and more volume with the shape and atoms relaxed, at 0 K", "program": "dft", "known_error": "In our tests of r²SCAN on nine mostly stiff crystals without moments, the gap's dE/d ln V was on average 1.0 eV from the measured one and its dE/dP 7 meV per GPa, though a soft crystal's error per GPa can be many times that."}, "notes": ["The slopes leave out spin–orbit coupling, which can change them.", "The remaining notes are on the crystal's structure and ground state.", "The gap in r²SCAN+rVV10 is typically 20 to 30% too narrow, by our tests.", "With spin–orbit coupling a gap in r²SCAN+rVV10 is usually too narrow, so it needn't be nearer the real one than the gap without."], "values": {"gap_slope_with_pressure_meV_per_GPa": 77.4, "gap_slope_with_log_volume_eV": -3.21, "least_direct_gap_slope_with_log_volume_eV": -3.21, "hydrostatic_bulk_modulus_GPa": 41.5}, "structure": {"cell": {"a": 4.601, "c": 56.291}, "sites": [["Mg", "3a", 0, 0, 0], ["Cd", "3a", 0, 0, 0.1998], ["Cd", "3a", 0, 0, 0.399], ["Cd", "3a", 0, 0, 0.6001], ["Cd", "3a", 0, 0, 0.7994], ["Te", "3a", 0, 0, 0.1496], ["Te", "3a", 0, 0, 0.3487], ["Te", "3a", 0, 0, 0.55], ["Te", "3a", 0, 0, 0.7493], ["Te", "3a", 0, 0, 0.9505]], "relaxed_in": "r²SCAN+rVV10", "starting_structure": "a calculated one from the Alexandria database"}, "ground_state": {"method": "r²SCAN+rVV10", "program": "dft", "energy_above_hull_meV_per_atom": 1, "band_gap_eV": 1.39, "band_gap_with_spin_orbit_eV": 1.14, "magnetic_order": "none"}, "notes_on_the_results": {"notes": ["With 2% less and more volume (steps of 0.02 in ln V), and the shape and atoms relaxed, the pressure changes by +0.87 and −0.79 GPa, which is a bulk modulus of 41.5 GPa. Each 1% of volume changes a by 0.33% and c by 0.34%.", "The r²SCAN+rVV10 gap changes by +64 meV when squeezed and by −64 meV when stretched, so dE/d ln V is −3.21 eV and dE/dP is 77.4 meV per GPa.", "The gap stays direct, so the least direct gap has nearly the same slope."]}, "run_times": {"this_property": ["r²SCAN+rVV10 relaxation in a fixed cell, 5 runs (10 atoms, 128 k-points): from 37 s (3 steps) to 66 s (4 steps) on 16 vCPUs, summing to 3.8 min.", "r²SCAN+rVV10 single point with band energies, 3 runs (10 atoms, 25 k-points, bands at 15 k-points): 26 s each on 4 vCPUs (AMD EPYC), summing to 78 s.", "Together these used 66 vCPU-minutes."]}}